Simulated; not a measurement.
{"formula": "Na4CP2O7·2H2O", "space_group": "P-4", "property": "electric field gradients and quadrupole couplings", "method": {"name": "r²SCAN+rVV10", "program": "dft", "known_error": "In our tests on 74 crystals, 83 quadrupole couplings of various elements lay typically 10% from the measured ones, and within 25% four times in five, though small ones can be far off."}, "notes": ["The gradients are for atoms at rest. Vzz is the tensor's principal value of largest size. A coupling is the size of eQVzz/h, for the isotope's tabulated quadrupole moment Q (Stone, IAEA, INDC(NDS)-0833, 2021). A site's number counts its element's sites in the structure's order.", "Our tests had no ²H. Where water or a CH₃, NH₃ or NH₄ group turns, a measured coupling is an average, and can be far smaller.", "The remaining notes are on the crystal's structure and ground state.", "The gap in r²SCAN+rVV10 is typically 20 to 30% too narrow, by our tests."], "caution": "Some of these results are doubtful; see the notes after them.", "structure": {"cell": {"a": 8.367, "c": 6.361}, "sites": [["Na", "4h", 0.0335, 0.3022, 0.1423], ["Na", "4h", 0.3176, 0.5739, 0.303], ["H", "4h", 0.071, 0.1823, 0.6994], ["H", "4h", 0.1495, 0.8243, 0.5018], ["C", "2g", 0, 0.5, 0.6437], ["P", "4h", 0.1699, 0.5924, 0.7929], ["O", "2g", 0, 0.5, 0.4499], ["O", "4h", 0.1111, 0.7672, 0.804], ["O", "4h", 0.158, 0.8198, 0.3494], ["O", "4h", 0.1749, 0.5137, 0.0073], ["O", "4h", 0.3195, 0.5726, 0.6631]], "relaxed_in": "r²SCAN+rVV10", "starting_structure": "a measured one from the Crystallography Open Database"}, "values": {"sites": {"Na1": {"Vzz_1e21_V_per_m2": 1.56, "asymmetry": 0.49, "Vzz_axis": "at 81° to its shortest bond (to O)", "isotope": "23Na", "quadrupole_coupling_size_MHz": 3.92, "highest_NQR_line_MHz": 2.04}, "Na2": {"Vzz_1e21_V_per_m2": -1.16, "asymmetry": 0.77, "Vzz_axis": "towards a neighbouring O", "isotope": "23Na", "quadrupole_coupling_size_MHz": 2.92, "highest_NQR_line_MHz": 1.6}, "H1": {"Vzz_1e21_V_per_m2": 3.18, "asymmetry": 0.14, "isotope": "2H", "quadrupole_coupling_size_MHz": 0.22, "highest_NQR_line_MHz": 0.172}, "H2": {"Vzz_1e21_V_per_m2": 3.82, "asymmetry": 0.11, "isotope": "2H", "quadrupole_coupling_size_MHz": 0.264, "highest_NQR_line_MHz": 0.205}, "C": {"Vzz_1e21_V_per_m2": 6.61, "asymmetry": 0.3}, "P": {"Vzz_1e21_V_per_m2": 2.46, "asymmetry": 0.78}, "O1": {"Vzz_1e21_V_per_m2": -18.0, "asymmetry": 0.27, "isotope": "17O", "quadrupole_coupling_size_MHz": 11.2, "highest_NQR_line_MHz": 3.3}, "O2": {"Vzz_1e21_V_per_m2": 6.75, "asymmetry": 0.41, "isotope": "17O", "quadrupole_coupling_size_MHz": 4.18, "highest_NQR_line_MHz": 1.22}, "O3": {"Vzz_1e21_V_per_m2": -13.3, "asymmetry": 0.88, "isotope": "17O", "quadrupole_coupling_size_MHz": 8.26, "highest_NQR_line_MHz": 2.23}, "O4": {"Vzz_1e21_V_per_m2": 7.31, "asymmetry": 0.32, "isotope": "17O", "quadrupole_coupling_size_MHz": 4.52, "highest_NQR_line_MHz": 1.33}, "O5": {"Vzz_1e21_V_per_m2": 7.01, "asymmetry": 0.28, "isotope": "17O", "quadrupole_coupling_size_MHz": 4.34, "highest_NQR_line_MHz": 1.28}}}, "ground_state": {"method": "r²SCAN+rVV10", "program": "dft", "energy_above_hull_meV_per_atom": 146, "magnetic_order": "none"}, "notes_on_the_results": {"notes": ["Where the asymmetry is near 1, Vzz's sign and axis say little."]}, "run_times": {"this_property": ["r²SCAN+rVV10 single point with electric field gradients (40 atoms, 96 k-points): 21 s on 16 vCPUs (AMD EPYC)."]}}